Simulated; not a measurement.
{"formula": "BiMnWO6", "space_group": "Cc", "property": "refractive index and optical absorption", "method": {"name": "r²SCAN+U by independent particles, moved to HSE06's gap, without excitons, local fields, phonons or spin–orbit coupling", "program": "dft", "known_error": "We have no test on magnets, and in our tests on 54 other crystals with direct gaps over 1.2 eV, it missed the refractive index measured below the gap by 3% on average."}, "notes": ["In a magnet one shift for all transitions is crude, and those within an ion's own shell, which colour many such crystals, are missing. If p, d or f levels of Bi and W form a band edge, spin–orbit coupling mixes them, which can brighten a weak or forbidden transition, though not one that parity forbids.", "Spin–orbit coupling, which is left out, narrows the band gap by an estimated 0.07 eV, and may move the onsets by as much.", "The onsets share the error of HSE06's gap. In our tests on 44 magnetic insulators of 3d metals, HSE06 missed the measured gap, mostly an edge of absorption, by 0.7 eV on average, and was usually too wide.", "Coordinates of k are in the reciprocal axes of the conventional cell.", "The remaining notes are on the crystal's structure and ground state.", "In our tests on oxides, the gap in r²SCAN with a U missed measured ones by 0.5 eV on average, and was about as often too wide as too narrow.", "r²SCAN+U can choose the wrong magnetic order, or give one to a crystal that really has none.", "With a U, an order of the d orbitals can distort a crystal far more than it really does."], "caution": "The crystal's structure or ground state is in some doubt; see the notes after the results.", "structure": {"cell": {"a": 5.125, "b": 9.182, "c": 9.994, "beta": 91.13}, "sites": [["Bi", "4a", 0, 0.0062, 0], ["Mn", "4a", 0.0066, 0.3346, 0.2725], ["W", "4a", 0.0079, 0.336, 0.7559], ["O", "4a", 0.1242, 0.4787, 0.6452], ["O", "4a", 0.1843, 0.186, 0.6688], ["O", "4a", 0.1847, 0.1939, 0.1653], ["O", "4a", 0.2948, 0.3322, 0.883], ["O", "4a", 0.3233, 0.3172, 0.3754], ["O", "4a", 0.363, 0.0024, 0.3646]], "relaxed_in": "r²SCAN+U (U = 1.7 eV on Mn and 3 eV on W)", "starting_structure": "a calculated one from the Alexandria database"}, "values": {"refractive_index_at_long_wavelengths": 2.3, "electronic_permittivity": 5.3, "refractive_index_at_589_nm": 2.41, "refractive_index_at_589_nm_by_polarisation": {"at 17° from c": 2.35, "along b": 2.41, "at 18° from a": 2.48}, "birefringence_at_long_wavelengths": 0.11, "birefringence_at_589_nm": 0.127, "abbe_number": null, "onset_of_direct_absorption_at_1_per_μm_eV": 2.86, "onset_above_band_gap_eV": 0.22, "onset_of_direct_absorption_at_10_per_μm_eV": 3.01, "direct_absorption_at_589_nm_per_μm": 0, "efficiency_of_an_ideal_solar_cell_0.5_μm_thick_by_direct_absorption_percent": 5.2}, "ground_state": {"method": "r²SCAN+U", "program": "dft", "energy_above_hull_meV_per_atom": 47, "magnetic_order": "ferromagnetic", "kind_of_order_is_decided_in_this_method": false}, "notes_on_the_results": {"notes": ["Every transition is moved up by 1.22 eV, which makes the least direct gap 2.72 eV, as in HSE06. The band gap in HSE06 is 2.64 eV, and without phonons nothing is absorbed between the two.", "The transition across r²SCAN+U's least direct gap, at a point near k = (0.27, 1, −0.21), is forbidden or nearly so: its Kane energy 2|p|²/m is under 0.01 eV. The first transition at that point whose mean Kane energy is 1 eV or more lies 2.13 eV higher.", "The polarisations' onsets lie close together: their spread, from where one reaches 1 per μm to where all do, is 0.02 eV.", "Up to 10 eV, the mean ε₂, smoothed, has peaks of 1.2 at 3.0 eV and 6.8 at 6.4 eV.", "The mean index rises by 0.1091 from 656 to 486 nm, for an Abbe number of 13.0, which doesn't count, since the crystal absorbs at or near those wavelengths.", "Sunlight (AM1.5G) offers 4.7 mA/cm² above the band gap of 2.64 eV, of which a film 500 nm thick on a mirror, with no reflection at its front, absorbs 2.4 by direct transitions. With only the radiative loss of a perfect absorber with that gap, a film's efficiency would be 5.2%.", "The remaining notes are on the crystal's structure and ground state.", "The crystal's relaxation began in space group P-31c with 18 atoms in the primitive cell, and didn't keep that symmetry.", "The magnetic order is undecided, since the lowest states are too close to rank with confidence.", "The gap depends on the order: in r²SCAN+U and on the same k-points, another state, with opposed spins and no net moment, has a gap that is 0.14 eV wider."]}, "run_times": {"this_property": ["HSE06 single point with band energies (18 atoms, 32 k-points, bands at 5 k-points, spin-polarised): 86 s on 16 vCPUs (AMD EPYC).", "r²SCAN+U single point with independent-particle optics, 2 runs (18 atoms, 192 k-points, spin-polarised): 96 s (1 k-point for the optics, 46 empty bands) and 19 min (72 empty bands) on 16 vCPUs (AMD EPYC).", "Together these used 5.8 vCPU-hours."]}}